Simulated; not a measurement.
{"formula": "Rb2NaSbCl6", "space_group": "Fm-3m", "property": "relaxed structure and formation energy", "method": {"name": "r²SCAN+rVV10", "program": "dft"}, "notes": ["A learned potential took the relaxation's first steps, and DFT finished it. No distortion of lower symmetry was looked for, except any that an order of spins or orbitals brings, so the crystal may be unstable against one.", "The values with spin–orbit coupling rest on a further run, with no atom moved. All the others leave it out.", "The hull is built from a list of measured and predicted phases of these elements, in the same method. Most of those were relaxed by a learned potential and then loosely by DFT, which in a few left the potential's cell as it was.", "The formation energy is relative to bcc Rb, bcc Na, rhombohedral Sb and Cl₂ molecules.", "The relaxed crystal is itself among the listed phases, one from the Materials Project.", "The gap of a halide in r²SCAN+rVV10 is typically 25 to 35% too narrow, by our tests."], "caution": "Some of these results are doubtful; see the notes after them.", "structure": {"cell": {"a": 10.58}, "sites": [["Rb", "8c", 0.25, 0.25, 0.25], ["Na", "4a", 0, 0, 0], ["Sb", "4b", 0.5, 0.5, 0.5], ["Cl", "24e", 0.2517, 0, 0]], "relaxed_in": "r²SCAN+rVV10", "before_relaxation": {"source": "a calculated one from the Materials Project", "space_group": "Fm-3m", "cell": {"a": 10.848}, "sites": [["Rb", "8c", 0.25, 0.25, 0.25], ["Na", "4a", 0, 0, 0], ["Sb", "4b", 0.5, 0.5, 0.5], ["Cl", "24e", 0.2549, 0, 0]]}}, "values": {"formation_energy_eV_per_atom": -1.801, "energy_above_hull_meV_per_atom": 29, "cohesive_energy_eV_per_atom": 3.15, "band_gap_eV": 3.37, "gap_is_direct": false, "least_direct_gap_eV": 3.56, "density_g_per_cm3": 2.96, "volume_Å3_per_atom": 29.6, "magnetic_order": "none", "formation_energy_with_spin_orbit_eV_per_atom": -1.797, "band_gap_with_spin_orbit_eV": 3.27, "least_direct_gap_with_spin_orbit_eV": 3.46, "dimensions_of_bonding": 3, "is_polar": false, "nearest_neighbours_Å": {"Sb–Cl": 2.63, "Na–Cl": 2.66, "Rb–Cl": 3.74}, "neighbours": {"Rb": "12 Cl at 3.74 Å [RbCl₁₂ cuboctahedron]", "Na": "6 Cl at 2.66 Å [NaCl₆ octahedron]", "Sb": "6 Cl at 2.63 Å [SbCl₆ octahedron]", "Cl": "1 Sb at 2.63 Å, 1 Na at 2.66 Å and 4 Rb at 3.74 Å"}, "lowest_mixture_of_other_formulas": [{"formula": "Rb2SbCl5", "space_group": "P2_1/c", "share_of_atoms": 0.8, "formation_energy_eV_per_atom": -1.751, "structure_is_by_analogy": true}, {"formula": "NaCl", "space_group": "Fm-3m", "share_of_atoms": 0.2, "formation_energy_eV_per_atom": -2.147, "structure_is_from": "the Materials Project"}], "energy_above_that_mixture_meV_per_atom": 29}, "notes_on_the_results": {"notes": ["Through its 6 Cl, Na shares corners with 6 Sb. Through its 6 Cl, Sb shares corners with 6 Na. That count leaves out Rb.", "Another structure of this formula, one from Alexandria in space group P2_1/c, lies 19 meV per atom below the crystal. That structure has a formation energy of −1.821 eV per atom and 29.1 Å³ per atom, and is listed with 20 atoms in its primitive cell. On its own mesh of k-points, that structure's gap is 3.6 eV in r²SCAN+rVV10.", "No moments survive from a start with parallel spins.", "The band gap is indirect, from W to L. The least direct gap lies at L."], "on_the_method": {"known_error": "On compounds with a large volume per atom in our tests, it missed measured formation enthalpies by 0.06 eV per atom and volumes by 1.7% on average. Its competing phases and elements may have used any of our builds. Put on one zero, their energies agreed within 0.13 meV per atom in nine of ten, but about one magnetic run in fifty ended in another state."}}, "run_times": {"relaxation_and_ground_state": ["r²SCAN+rVV10 single point, 2 runs (10 atoms, 3×3×3 k-mesh): 7 s and 12 s (spin-polarised) on 4 vCPUs (Intel Xeon).", "r²SCAN+rVV10 relaxation (10 atoms, 3×3×3 k-mesh, 5 steps): 11 s on 4 vCPUs (Intel Xeon).", "r²SCAN+rVV10 relaxation (10 atoms, 5×5×5 k-mesh, 2 steps): 3 s on 16 vCPUs (AMD EPYC).", "r²SCAN+rVV10 single point with band energies, 2 runs (10 atoms, 3×3×3 k-mesh): 9 s (bands at 22 k-points) and 12 s (bands at 13 k-points) on 4 vCPUs (Intel Xeon).", "r²SCAN+rVV10+SOC single point with band energies (10 atoms, 3×3×3 k-mesh, bands at 10 k-points): 9 s on 16 vCPUs (Intel Xeon).", "Together these used 6.6 vCPU-minutes."]}}